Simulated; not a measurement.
{"fragment": "CHCHCCHCHC", "formula": "C6H4", "face": "Pt(111)", "about": "Part of a network of reactions for the thermal atomic layer deposition of Pt on itself. The slab was cut from the crystal at rev-vdW-DF2's lattice (a = 3.954 Å), and is 6.8 Å thick, with its lowest 50% of atoms held. In rev-vdW-DF2's tests of this slab with Cl, CO and an adatom, a finer k-mesh than the energies' moved an energy of adsorption by up to 0.02 eV (1.5%), a wider cell (where the site was the same) by 0.03 eV (1.7%), and more held layers by 0.04 eV (2.7%), where the percentages are of those energies' mean size.", "method": "Plane-wave PAW DFT. rev-vdW-DF2 made the structures and vibrations, from starts that learned potentials proposed, and r²SCAN+rVV10, optB88-vdW and RPBE are single points on those structures. optB88-vdW is close kin to rev-vdW-DF2, so their agreement shows little, and RPBE has no dispersion, so it binds large fragments too weakly. A star marks what is adsorbed. Each fragment is alone in its cell on a clean face, where a film that grows is crowded and rough. Energies are electronic, with no zero-point energy unless they say so. The slab is Pt76, with its lowest 38 atoms held, in a cell of 1.29 nm² by 25 Å, with a dipole correction. Its k-mesh is 2×2 shifted for structures and 3×3 shifted for energies, which are extrapolated from a Gaussian smearing of 0.2 eV. Each energy had a search for lower electronic states. rev-vdW-DF2's also tested for a magnet, and the other methods have spin only where it found one. Free molecules and solids were relaxed in rev-vdW-DF2 too, in cells and meshes of their own, and each method has one cutoff for them and the slab. Atoms count as bonded within 1.22 times the sum of their covalent radii plus 0.1 Å, and hollows of different stacking aren't told apart. Wavenumbers are with the slab held still, so by the reduced mass the stretch of a bond to one of its atoms is too low, by up to about half where that atom is much the lighter.", "search": "The learned potential PET-MAD relaxed 112 starts, which were made by docking it at random sites. It then tried 96 changes to the lowest. Another learned potential relaxed 144 more starts. DFT relaxed 5 of the proposed structures.", "known_errors": ["Against 9 binding energies of H, O and small molecules on Ru, Rh and Ir, derived from measurements, the mean absolute error was 0.33 eV (29% of the mean size) in rev-vdW-DF2, 0.49 (43%) in r²SCAN+rVV10, 0.33 (29%) in optB88-vdW and 0.29 (25%) in RPBE. In rev-vdW-DF2, all of them were too strong. RPBE's error is mostly that of NH₃ and two alkanes, which it binds too weakly or not at all. In rev-vdW-DF2, 7 differences between them of over 0.2 eV (0.61 on average) were 25% off, and 100% had the right sign. So rev-vdW-DF2 missed our pass mark (0.2 eV and 25%, with differences under 50% off and 85% right in sign). Trends between faces are barely tested. No measured case had a halogen, a precursor or a large ligand, or was on Mo or a compound.", "A random 75 early fragments were searched again, about three times as hard and from another seed. In rev-vdW-DF2 that found a state over 0.1 eV lower (3% of a mean formation energy) in 6 of them, by at most 0.8 eV. The larger ones among them had had about 50 to 65 starts on PET-MAD, where later ones have 112."], "first_starts_that_became_something_else_on_PET-MAD": {"cyclo[CCHCHCCHCH]*": 4, "CHCCCHCHC* + H*": 4, "cyclo[C(CHCHC)CHCH]*": 2, "cyclo[CCH(CHC)CHCH]*": 1, "others": 3}, "formation_energy_eV": {"reaction": "6 CH4(g) → CHCHCCHCHC* + 10 H2(g)", "rev-vdW-DF2": 6.16, "r²SCAN+rVV10": 6.7, "optB88-vdW": 6.2, "RPBE": 8.18, "range": "2.02 eV, 30% of their mean size (0.54 eV without RPBE)", "signs": "agree"}, "in_rev-vdW-DF2": {"bonded": "C to 3 Pt; C to 1 Pt; C to 2 Pt", "bonds_to_the_slab_Å": {"C1–Pt(s)": [2.01, 2.01, 2.02], "C6–Pt(s)": [1.99], "C9–Pt(s)": [2.1, 2.1]}, "own_bonds_Å": {"C1–C2": 1.44, "C2–C4": 1.38, "C4–C6": 1.43, "C6–C7": 1.39, "C7–C9": 1.43}, "bader_charge_e": -0.21, "bader_charges_e": {"C1": -0.23, "C2": 0.01, "C4": 0.01, "C6": -0.07, "C7": 0.01, "C9": -0.14}, "work_function_eV": {"clean": 5.95, "with_it": 5.07}, "d_band_centre_of_the_bonded_atoms_when_clean_eV": -2.18, "largest_move_of_a_slab_atom_Å": 0.23, "wavenumbers_cm-1": "98 186 187 304 322 366 428 440 465 512 520 600 723 734 797 880 912 1029 1076 1134 1190 1206 1240 1359 1433 1437 2981 3001 3025 3050", "poses_and_their_eV_above_it_on_the_structures_mesh": [["C to 3 Pt; C to 1 Pt; C to 2 Pt", 0.0], ["C to 3 Pt; C to 1 Pt (×3); C to 2 Pt (×2)", 0.08], ["C to 3 Pt; C to 1 Pt (×3); C to 2 Pt (×2)", 0.11], ["C to 3 Pt; C to 1 Pt (×2)", 0.22], ["C to 3 Pt; C to 1 Pt (×2)", 0.34]], "structure_Å": "C1 0.00 0.00 1.20; C2 0.19 0.45 2.55; H3 -0.11 -0.23 3.35; C4 0.72 1.68 2.90; H5 0.81 1.88 3.98; C6 1.18 2.73 2.06; C7 1.69 3.92 2.58; H8 1.74 4.04 3.67; C9 2.15 4.99 1.76; H10 2.52 5.86 2.31; Pt(s) -1.14 1.18 0.04; Pt(s) 1.64 -0.03 0.04; Pt(s) -0.69 -1.63 0.23; Pt(s) 1.18 2.72 0.07; Pt(s) 3.45 4.51 0.18; Pt(s) 0.92 5.59 0.17"}, "run_times": ["a search for a fragment's poses with the learned potential PET-MAD (86 atoms): 1,011 s on 16 vCPUs (Intel Xeon).", "relaxations with a learned potential, and not DFT (86 atoms): 16 s on one shared H100.", "rev-vdW-DF2 relaxation of a slab, 6 runs (76 to 86 atoms): 85 to 433 s each on 16 vCPUs (AMD EPYC, Intel Xeon).", "rev-vdW-DF2 single point on a slab, with a search for lower electronic states, 4 runs (76 to 86 atoms): 26 to 801 s each on 16 vCPUs (AMD EPYC, Intel Xeon).", "r²SCAN+rVV10 single point on a slab, with a search for lower electronic states, 2 runs (76 to 86 atoms): 201 to 509 s each on 16 vCPUs (AMD EPYC, Intel Xeon).", "optB88-vdW single point on a slab, with a search for lower electronic states, 2 runs (76 to 86 atoms): 106 to 184 s each on 16 vCPUs (AMD EPYC, Intel Xeon).", "RPBE single point on a slab, with a search for lower electronic states, 2 runs (76 to 86 atoms): 88 to 89 s each on 16 vCPUs (AMD EPYC, Intel Xeon).", "rev-vdW-DF2 force constants of an adsorbate by finite differences in the DFT code, 2 runs (86 atoms): 723 to 852 s each on 16 vCPUs (AMD EPYC, Intel Xeon)."]}